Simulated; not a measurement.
{"material": "amorphous Be₀.₉Ti₀.₁O₁.₁ on 4H-SiC", "family": "amorphous insulators on GaN and silicon carbide", "design": {"channel": "4H-SiC", "host": "Be", "guest": "Ti", "share": 0.1, "nitrogen": 0}, "what": "one cell of amorphous Be₀.₉Ti₀.₁O₁.₁", "formula": "Be61Ti7O75", "method": "Quenched from the melt with the learned potential PET-MAD, which also gave the vibrations, and relaxed with its cell in r²SCAN (our DFT code). The gap with vibrations is from one snapshot, so its difference from the gap at rest is noisy. A gap is at Γ. It passes over one filled level for every 20 anions, and up to as many empty ones that are spread over fewer than ten atoms. The optical permittivity is from r²SCAN in VASP.", "check_against_measurements": {"summary": "Barriers for holes were compared with 18 photoemission values from three groups, mostly of simple oxides on GaN. A change of insulator within one group's values was 0.63 eV off, against 1.03 eV for predicting no change, but among the metal oxides alone it was hardly better than predicting no change. Barriers for electrons failed the same check (1.6 eV off, no better than no change), and oxynitrides, the interface's own dipole and the other properties are unchecked.", "properties": {"barrier for holes": {"bar": "missed, with an error in a change of 0.63 eV, where 0.5 was allowed and predicting no change gives 1.03", "least_change_taken_as_resolved": "0.65 eV"}}, "failed": {"barrier for electrons": "an error in a change of 1.63 eV, against a bar of 0.50 and 1.60 for predicting no change"}}, "known_limit": "Against 12 measured cases on GaN and SiC, ten of this method's conduction edges were within about 0.8 eV, as often high as low. MgO's was about 3 eV too low, and that of an oxide of Al and Ti 1.5 eV too high. So a change in the barrier for electrons between insulators was no better than predicting none.", "caveats": ["By our own rule, a cell is partly crystallised if its cations' strongest Bragg peak is over half a perfect crystal's. Glassy ones have 0.15 to 0.4 of it, and some lie between.", "The hybrid's gaps of these glasses can miss those of real films by about 2 eV either way. Silica's is 9.9 eV against a measured 8.9 (Afanas'ev and Stesmans, 2000), and MgO's barriers on GaN are 2.3 eV for holes and 0.1 for electrons, against a measured 1.2 and 2.8 (Supardan and colleagues, 2019)."], "quench_ps": 15.3, "partly_crystallised": false, "density_g_cm3": 2.596, "optical_permittivity_zz": 2.995, "gap_ev": {"r2scan": 3.737, "hse06": 5.099, "dielectric_dependent_pbe0": 6.771, "dielectric_dependent_pbe0_with_vibrations": 6.777}, "cations": {"Be": {"anions_around": 3.623, "median_bond_angstrom": 1.605}, "Ti": {"anions_around": 5.429, "median_bond_angstrom": 1.9}}, "largest_force_left_ev_angstrom": 0.033, "structure_from_learned_potential": {"lattice_angstrom": [[11.009, 0.0, 0.0], [0.0, 11.009, 0.0], [0.0, 0.0, 11.009]], "sites_fractional": [["O", 0.4129, 0.4135, 0.2064], ["Be", 0.7493, 0.4311, 0.1325], ["O", 0.6282, 0.1558, 0.7401], ["O", 0.5078, 0.5972, 0.0274], ["O", 0.6465, 0.0115, 0.1454], ["O", 0.8449, 0.3506, 0.4366], ["O", 0.8818, 0.2414, 0.6415], ["Be", 0.7134, 0.1021, 0.8614], ["O", 0.2181, 0.1262, 0.594], ["O", 0.8114, 0.7221, 0.6081], ["O", 0.6138, 0.5568, 0.6729], ["Ti", 0.6196, 0.3252, 0.7475], ["O", 0.6144, 0.3858, 0.121], ["Be", 0.8599, 0.1266, 0.5402], ["O", 0.8981, 0.721, 0.0318], ["O", 0.9037, 0.8373, 0.8146], ["Be", 0.3907, 0.2633, 0.144], ["O", 0.9613, 0.3487, 0.8485], ["Be", 0.1895, 0.4828, 0.8908], ["O", 0.6029, 0.9392, 0.6334], ["O", 0.1421, 0.5267, 0.7564], ["Be", 0.8924, 0.5901, 0.2681], ["Be", 0.2228, 0.0217, 0.4865], ["O", 0.3739, 0.5384, 0.6682], ["O", 0.5586, 0.6167, 0.2345], ["Be", 0.2102, 0.0972, 0.7475], ["Be", 0.784, 0.0342, 0.1206], ["Be", 0.5155, 0.4997, 0.142], ["Be", 0.547, 0.3313, 0.256], ["Be", 0.7716, 0.6858, 0.4558], ["O", 0.8574, 0.1538, 0.1341], ["Be", 0.3208, 0.2033, 0.5193], ["Be", 0.5742, 0.9364, 0.7815], ["Be", 0.2819, 0.4683, 0.2283], ["O", 0.4416, 0.9242, 0.8214], ["O", 0.7546, 0.4139, 0.7993], ["O", 0.7159, 0.6783, 0.8494], ["Ti", 0.5283, 0.6589, 0.3905], ["Be", 0.3798, 0.7962, 0.8372], ["O", 0.913, 0.4713, 0.6462], ["O", 0.8587, 0.1277, 0.855], ["Be", 0.1768, 0.2988, 0.0603], ["Be", 0.0079, 0.5154, 0.7426], ["Be", 0.0298, 0.0538, 0.3634], ["Be", 0.1321, 0.5619, 0.1259], ["Ti", 0.5926, 0.1, 0.5842], ["Be", 0.0052, 0.181, 0.162], ["O", 0.2665, 0.8914, 0.5535], ["O", 0.8986, 0.0201, 0.6343], ["O", 0.3201, 0.5368, 0.8806], ["O", 0.4781, 0.7434, 0.5913], ["Be", 0.397, 0.633, 0.9452], ["Be", 0.3921, 0.4652, 0.7864], ["O", 0.6421, 0.7796, 0.033], ["Be", 0.4084, 0.8756, 0.2732], ["Be", 0.3523, 0.798, 0.6092], ["Be", 0.7066, 0.2869, 0.4615], ["O", 0.017, 0.844, 0.2204], ["Be", 0.0026, 0.7562, 0.3249], ["O", 0.475, 0.9908, 0.319], ["O", 0.1707, 0.4238, 0.1343], ["Be", 0.3576, 0.2588, 0.8954], ["Be", 0.0822, 0.2687, 0.877], ["Be", 0.9747, 0.8387, 0.0845], ["O", 0.3253, 0.1438, 0.8215], ["O", 0.1781, 0.9618, 0.7903], ["O", 0.1101, 0.9538, 0.4158], ["Be", 0.1143, 0.2208, 0.6234], ["O", 0.2929, 0.9815, 0.9993], ["O", 0.8361, 0.4026, 0.0273], ["O", 0.884, 0.694, 0.3644], ["O", 0.718, 0.1407, 0.491], ["Be", 0.1739, 0.9426, 0.9317], ["Be", 0.6115, 0.4884, 0.5383], ["Be", 0.9355, 0.1324, 0.7337], ["Be", 0.1842, 0.8609, 0.6924], ["O", 0.7943, 0.5003, 0.2398], ["O", 0.484, 0.6928, 0.8302], ["Be", 0.384, 0.4595, 0.5481], ["Be", 0.4939, 0.6392, 0.692], ["O", 0.0446, 0.2241, 0.0237], ["Ti", 0.914, 0.8551, 0.6589], ["O", 0.074, 0.3236, 0.5376], ["Ti", 0.7913, 0.8303, 0.9439], ["Be", 0.1286, 0.9276, 0.2451], ["Be", 0.5497, 0.0681, 0.2295], ["Be", 0.9338, 0.3598, 0.5512], ["O", 0.2779, 0.1245, 0.3805], ["O", 0.1376, 0.7217, 0.3878], ["O", 0.3092, 0.345, 0.5276], ["O", 0.9369, 0.1332, 0.42], ["Be", 0.1746, 0.7339, 0.9856], ["Be", 0.1418, 0.8316, 0.4878], ["Be", 0.2593, 0.6037, 0.7404], ["Be", 0.184, 0.3777, 0.4734], ["O", 0.0876, 0.0743, 0.2323], ["O", 0.2443, 0.6158, 0.2138], ["O", 0.4564, 0.1482, 0.5086], ["Be", 0.7458, 0.4496, 0.362], ["Be", 0.1413, 0.5902, 0.3258], ["Ti", 0.7712, 0.5952, 0.7201], ["O", 0.6303, 0.3436, 0.5844], ["Be", 0.5853, 0.8254, 0.5519], ["O", 0.258, 0.2188, 0.1503], ["Be", 0.8759, 0.3513, 0.7306], ["O", 0.466, 0.3522, 0.7995], ["O", 0.2088, 0.3363, 0.9155], ["Be", 0.5932, 0.6801, 0.9265], ["Be", 0.3295, 0.8683, 0.0783], ["O", 0.4888, 0.197, 0.2455], ["O", 0.648, 0.7751, 0.4377], ["O", 0.2793, 0.7502, 0.7281], ["O", 0.0951, 0.8464, 0.9954], ["O", 0.6838, 0.2164, 0.9551], ["Be", 0.9759, 0.6403, 0.9542], ["O", 0.6816, 0.959, 0.8694], ["Be", 0.5795, 0.2825, 0.0237], ["O", 0.4829, 0.5159, 0.4687], ["O", 0.0079, 0.2936, 0.2565], ["Be", 0.5386, 0.7056, 0.1229], ["Be", 0.2628, 0.7396, 0.2884], ["O", 0.6428, 0.3473, 0.3529], ["O", 0.7079, 0.5543, 0.4563], ["O", 0.1117, 0.6046, 0.989], ["Be", 0.0778, 0.4125, 0.2469], ["Be", 0.868, 0.4481, 0.9003], ["Ti", 0.8658, 0.2359, 0.9863], ["O", 0.2606, 0.8706, 0.2175], ["O", 0.4434, 0.2575, 0.0108], ["O", 0.3932, 0.7522, 0.3561], ["O", 0.8565, 0.934, 0.0555], ["O", 0.0269, 0.5607, 0.2344], ["O", 0.4662, 0.838, 0.1399], ["O", 0.0669, 0.8119, 0.6155], ["Be", 0.9285, 0.2614, 0.3637], ["O", 0.3144, 0.7527, 0.973], ["Be", 0.588, 0.8947, 0.0959], ["Be", 0.3597, 0.0229, 0.8826], ["Be", 0.2128, 0.1442, 0.2536], ["O", 0.9209, 0.5727, 0.8436], ["Be", 0.422, 0.1143, 0.3636], ["O", 0.1818, 0.4542, 0.3576], ["O", 0.0816, 0.1793, 0.7576]]}, "structure_after_r2scan": {"lattice_angstrom": [[11.027, 0.033, -0.098], [0.033, 10.988, 0.001], [-0.098, 0.001, 11.005]], "sites_fractional": [["O", 0.4124, 0.4137, 0.206], ["Be", 0.7476, 0.4305, 0.1295], ["O", 0.6287, 0.1473, 0.7325], ["O", 0.5095, 0.5974, 0.0291], ["O", 0.6445, 0.0138, 0.1445], ["O", 0.846, 0.3526, 0.4355], ["O", 0.8817, 0.244, 0.6412], ["Be", 0.7118, 0.1012, 0.8551], ["O", 0.2171, 0.1251, 0.5948], ["O", 0.8144, 0.7221, 0.6074], ["O", 0.6173, 0.5665, 0.6678], ["Ti", 0.6319, 0.3189, 0.752], ["O", 0.6127, 0.3838, 0.1179], ["Be", 0.8593, 0.1272, 0.5372], ["O", 0.8999, 0.7215, 0.0315], ["O", 0.9021, 0.8393, 0.8148], ["Be", 0.3888, 0.2636, 0.1461], ["O", 0.9611, 0.3477, 0.8505], ["Be", 0.1915, 0.4821, 0.8912], ["O", 0.604, 0.9342, 0.6343], ["O", 0.1443, 0.5279, 0.7567], ["Be", 0.8908, 0.5897, 0.2676], ["Be", 0.2214, 0.0207, 0.4868], ["O", 0.3764, 0.5369, 0.6708], ["O", 0.5603, 0.6151, 0.2359], ["Be", 0.2069, 0.0949, 0.7474], ["Be", 0.7817, 0.0351, 0.1194], ["Be", 0.5156, 0.499, 0.1426], ["Be", 0.5477, 0.3289, 0.2555], ["Be", 0.7721, 0.6858, 0.4554], ["O", 0.8523, 0.1569, 0.1294], ["Be", 0.3208, 0.2017, 0.5221], ["Be", 0.5727, 0.937, 0.7803], ["Be", 0.2821, 0.4678, 0.2291], ["O", 0.441, 0.9234, 0.8204], ["O", 0.7616, 0.4213, 0.7946], ["O", 0.7159, 0.6797, 0.8519], ["Ti", 0.5306, 0.6553, 0.3921], ["Be", 0.3804, 0.7949, 0.837], ["O", 0.9182, 0.4739, 0.6439], ["O", 0.8562, 0.1282, 0.8531], ["Be", 0.171, 0.2988, 0.065], ["Be", 0.0105, 0.5249, 0.7387], ["Be", 0.0273, 0.0529, 0.3611], ["Be", 0.1305, 0.5623, 0.1271], ["Ti", 0.5947, 0.0938, 0.5781], ["Be", 0.0011, 0.181, 0.1616], ["O", 0.2652, 0.8912, 0.5543], ["O", 0.8979, 0.0215, 0.6333], ["O", 0.3233, 0.5312, 0.885], ["O", 0.4759, 0.7433, 0.5914], ["Be", 0.3976, 0.6317, 0.9471], ["Be", 0.402, 0.4676, 0.7917], ["O", 0.6428, 0.7802, 0.0348], ["Be", 0.4114, 0.8746, 0.2749], ["Be", 0.3513, 0.7976, 0.6096], ["Be", 0.7063, 0.2891, 0.464], ["O", 0.0175, 0.8425, 0.2206], ["Be", 0.0018, 0.7544, 0.3245], ["O", 0.4778, 0.9901, 0.322], ["O", 0.1678, 0.4239, 0.1361], ["Be", 0.3349, 0.2495, 0.9121], ["Be", 0.0798, 0.2665, 0.877], ["Be", 0.9751, 0.8393, 0.0844], ["O", 0.3208, 0.1434, 0.8238], ["O", 0.1765, 0.9596, 0.7904], ["O", 0.1081, 0.9536, 0.4157], ["Be", 0.1131, 0.2198, 0.6227], ["O", 0.2938, 0.9807, 0.9987], ["O", 0.8341, 0.4054, 0.0244], ["O", 0.8828, 0.6943, 0.3636], ["O", 0.7182, 0.1414, 0.488], ["Be", 0.1736, 0.9416, 0.9319], ["Be", 0.6142, 0.4878, 0.5393], ["Be", 0.933, 0.1335, 0.7322], ["Be", 0.1827, 0.8587, 0.6927], ["O", 0.7933, 0.4995, 0.2379], ["O", 0.4839, 0.6901, 0.831], ["Be", 0.387, 0.4567, 0.5513], ["Be", 0.4944, 0.6396, 0.6912], ["O", 0.0417, 0.2229, 0.0247], ["Ti", 0.9135, 0.8561, 0.6591], ["O", 0.0747, 0.3232, 0.5363], ["Ti", 0.7903, 0.8301, 0.944], ["Be", 0.1285, 0.9261, 0.2449], ["Be", 0.5499, 0.0679, 0.2315], ["Be", 0.936, 0.3628, 0.5493], ["O", 0.2768, 0.1219, 0.3805], ["O", 0.1383, 0.7212, 0.3894], ["O", 0.31, 0.3435, 0.5308], ["O", 0.9356, 0.1332, 0.4176], ["Be", 0.1764, 0.7333, 0.987], ["Be", 0.14, 0.8312, 0.4886], ["Be", 0.2614, 0.6019, 0.7386], ["Be", 0.1848, 0.3774, 0.4749], ["O", 0.0853, 0.0738, 0.2309], ["O", 0.2432, 0.6158, 0.2151], ["O", 0.4553, 0.147, 0.5095], ["Be", 0.745, 0.4498, 0.3602], ["Be", 0.1421, 0.5905, 0.3268], ["Ti", 0.7713, 0.5982, 0.7211], ["O", 0.6378, 0.3465, 0.5866], ["Be", 0.5842, 0.8218, 0.553], ["O", 0.2561, 0.2186, 0.1518], ["Be", 0.8808, 0.3565, 0.7281], ["O", 0.4909, 0.3664, 0.8046], ["O", 0.2057, 0.3331, 0.9196], ["Be", 0.5941, 0.6799, 0.9278], ["Be", 0.3308, 0.8684, 0.0794], ["O", 0.4865, 0.1961, 0.247], ["O", 0.6472, 0.7741, 0.4396], ["O", 0.2795, 0.7483, 0.7276], ["O", 0.096, 0.8458, 0.9961], ["O", 0.6779, 0.2276, 0.9373], ["Be", 0.9786, 0.6426, 0.954], ["O", 0.6804, 0.9598, 0.87], ["Be", 0.573, 0.288, 0.0136], ["O", 0.4827, 0.5137, 0.471], ["O", 0.0055, 0.2945, 0.2557], ["Be", 0.5412, 0.7052, 0.1249], ["Be", 0.2648, 0.7396, 0.289], ["O", 0.6426, 0.3476, 0.3527], ["O", 0.7065, 0.5548, 0.4536], ["O", 0.1137, 0.6044, 0.9897], ["Be", 0.0766, 0.4129, 0.2486], ["Be", 0.8707, 0.4515, 0.8986], ["Ti", 0.8648, 0.239, 0.9819], ["O", 0.2614, 0.8709, 0.2177], ["O", 0.4372, 0.2578, 0.0115], ["O", 0.3952, 0.7514, 0.3555], ["O", 0.8555, 0.9347, 0.0567], ["O", 0.0259, 0.5618, 0.235], ["O", 0.4678, 0.838, 0.1413], ["O", 0.066, 0.8112, 0.6157], ["Be", 0.9273, 0.2627, 0.3627], ["O", 0.3153, 0.7516, 0.9731], ["Be", 0.588, 0.8953, 0.0961], ["Be", 0.3591, 0.0209, 0.8822], ["Be", 0.2108, 0.1423, 0.2536], ["O", 0.9252, 0.5757, 0.8429], ["Be", 0.4208, 0.1134, 0.3644], ["O", 0.1822, 0.4542, 0.3593], ["O", 0.08, 0.1784, 0.7571]]}, "run_times": ["r²SCAN and HSE06 on the channel's crystal in our DFT code (8 atoms): 8 s on 16 vCPUs (Intel Xeon).", "melt, quench and vibrations of the glass with PET-MAD, 6 runs (143 atoms): 4,485 to 5,767 s each on 4 vCPUs (AMD EPYC).", "r²SCAN relaxation of the glass in our DFT code, 6 runs (143 atoms): 129 to 551 s each on 16 vCPUs (AMD EPYC, Intel Xeon).", "levels of the glass in our DFT code, once with HSE06 and twice with dielectric-dependent PBE0, 6 runs (143 atoms): 207 to 788 s each on 16 vCPUs (AMD EPYC, Intel Xeon).", "melt and quench of the insulator on the channel with PET-MAD, 10 runs (312 atoms): 1,276 to 2,235 s each on 16 vCPUs (AMD EPYC, Intel Xeon).", "r²SCAN relaxation of the stack in our DFT code, 10 runs (408 atoms): 140 to 283 s each on 16 vCPUs (AMD EPYC, Intel Xeon)."]}